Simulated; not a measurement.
{"material": "amorphous SiO₂/largely crystalline HfO₂ with an oxide layer of 50% B and 50% Mo", "family": "dipole layers between amorphous silica and largely crystalline hafnia", "design": {"dopant": "Mo", "codopant": "B", "share": 50}, "added_cations_1e14_per_cm2": {"B": 3.63, "Mo": 3.63}, "method": "Learned potentials made this structure. NEP89 quenched the two films, and PET-MAD relaxed them, and then, with every mass set to 25 u, melted the middle of the stack at 5000 K, held it at 3200 K for 4.5 ps, cooled it to 1400 K in 9 ps and then to 100 K, and relaxed it. r²SCAN at 500 eV (PAW, Γ point, dipole correction) then relaxed it for up to 12 steps, towards 0.12 eV/Å. Atoms tagged 0 stayed where the potentials put them, and those tagged 2 moved as one body. The undoped stacks' and crystalline oxides' values were calculated beforehand in the DFT code, with the same PAW files. A threshold shift is the vacuum step of a blank, which is the same stack with a layer of HfO₂, less this stack's.", "check_against_measurements": "This method missed its check: for six elements, differences between mean shifts were 0.32 V off, where 0.25 was allowed and predicting no change gives 0.44. That supports a large change's direction, and not its size. The other quantities are unchecked. No measured shift was compared for B. No measured shift was compared for Mo.", "limits": "There is no silicon channel, gate metal or fixed charge, and the layer was put at the interface by hand. The potentials have no explicit long-range electrostatics. PET-MAD's energies favour large dipoles more than r²SCAN's do, so it probably exaggerates differences between layers. The slab's free faces can set its gap. The melt's height is fixed by an assumed volume for each oxide, which the added thickness mostly repeats.", "note": "This is one small glass. Its step scatters from glass to glass by 0.6 to 1.2 V, depending on the layer, so only the mean of many is a prediction. A state's shares are as the DFT code divides it among the atoms, and another division would give other shares.", "zero_of_the_shifts": "The blank only adds HfO₂ to HfO₂, which should shift nothing, yet its vacuum step lies 0.26 ± 0.05 V from that of the stack with no layer, for an unknown cause. So the zero of these shifts is unsure by about that much, and those from the blank were mostly more negative than the measured ones. This layer's mean shift is negative from the blank and positive from the stack with no layer, so the calculation doesn't show which way it moves a threshold.", "threshold_shift_of_all_cells_V": {"mean": -0.224, "standard_error": 0.072, "cells": 122, "mean_from_the_stack_with_no_layer": 0.048}, "r2SCAN": {"vacuum_step_hafnia_less_silica_eV": -0.815, "slab_gap_eV": 2.48, "highest_filled_state_shares": {"Si": 0.0, "O": 0.93, "Hf": 0.06, "Mo": 0.01, "B": 0.0}, "lowest_empty_state_shares": {"Si": 0.01, "O": 0.42, "Hf": 0.02, "Mo": 0.56, "B": 0.0}, "threshold_shift_V": -0.432, "largest_force_left_eV_per_angstrom": 0.058, "dopants": {"B": {"effective_coordination_number": 2.97, "oxygen_bond_angstrom": 1.373, "share_of_its_oxygens_on_Si": 0.25, "share_of_its_oxygens_on_Hf": 0.67}, "Mo": {"effective_coordination_number": 3.94, "oxygen_bond_angstrom": 1.775, "share_of_its_oxygens_on_Si": 0.19, "share_of_its_oxygens_on_Hf": 0.44}}, "Si_O_Si_bridges": 45, "oxygens_on_one_Si": 6, "O_O_bonds": 0}, "structure_from_the_learned_potentials": {"cell_angstrom": [10.5, 10.5, 30.0], "elements": "Si O O O O O O Si O Si O O Si O Si Si O O O O O O O Si O Si Si Si O Si O O Si O Si O O O Si Si O O O O O O Si Si O O O O O O Si Si O O O O O Si Si O O O O Si O Si O Si Hf O O Hf O O Hf Hf Hf O O Hf O O Hf O O O O O O Hf Hf O O Hf O O O O O O O O Hf O O Hf O O Hf Hf O O Hf O O O O O O Hf O Hf O O O Hf O O O Hf Hf Hf Hf O O O O O Hf Hf O Mo O O O B B O O Mo O O Mo O Mo B O O O B O O O O O O", "tags": "11101010101011101001100101010110001111101001011000011100110100110100000121111222111222112121221211121112111222122122121122212111121221212121222211111111111111111111111111", "positions_angstrom": [[6.372, 3.906, 11.85], [2.2, 0.077, 11.037], [9.579, 8.005, 17.558], [4.388, 4.452, 6.293], [4.717, 6.532, 10.615], [7.135, 4.186, 6.226], [2.258, 2.376, 12.027], [8.097, 5.47, 6.601], [6.636, 2.418, 12.388], [2.338, 1.19, 6.037], [6.384, 1.271, 10.03], [5.652, 2.505, 7.67], [5.136, 7.894, 9.857], [7.709, 6.473, 10.207], [0.922, 5.577, 11.833], [0.326, 8.301, 8.662], [8.569, 8.219, 11.953], [5.387, 7.601, 8.27], [7.51, 8.94, 7.204], [7.06, 10.42, 12.25], [4.136, 5.815, 13.189], [2.685, 3.723, 8.005], [7.8, 0.941, 7.794], [0.794, 2.678, 11.348], [9.202, 10.196, 5.648], [6.167, 1.088, 11.625], [0.176, 9.542, 5.98], [3.981, 5.484, 11.598], [9.549, 5.746, 5.9], [3.211, 1.326, 11.212], [10.334, 6.476, 11.044], [5.148, 8.707, 6.008], [6.307, 1.23, 8.442], [0.181, 9.492, 7.594], [2.491, 9.025, 10.764], [4.807, 4.088, 11.368], [9.441, 8.312, 9.48], [3.952, 8.949, 10.119], [7.362, 5.141, 9.348], [5.132, 10.328, 6.265], [6.562, 4.901, 13.119], [1.743, 5.409, 6.065], [5.978, 4.854, 8.506], [2.408, 5.425, 11.187], [0.517, 6.892, 7.872], [3.493, 1.912, 9.723], [5.384, 5.38, 14.17], [0.481, 6.482, 6.298], [0.49, 7.967, 5.512], [2.345, 2.781, 5.579], [3.814, 0.568, 5.719], [6.359, 8.596, 10.639], [1.554, 8.458, 9.622], [0.272, 4.107, 11.841], [2.765, 4.144, 6.435], [6.256, 7.944, 6.94], [7.363, 4.056, 10.56], [5.93, 6.604, 15.064], [8.501, 5.274, 8.176], [4.577, 0.896, 11.925], [6.557, 0.323, 5.602], [7.849, 10.387, 6.533], [7.059, 8.819, 12.083], [2.207, 8.198, 12.119], [1.267, 0.123, 5.408], [0.966, 2.545, 9.737], [5.297, 0.058, 7.89], [2.272, 2.344, 8.75], [1.971, 1.234, 7.621], [5.749, 4.013, 7.116], [7.004, 6.656, 6.321], [9.004, 7.328, 10.671], [9.995, 2.238, 24.157], [2.272, 0.821, 20.854], [4.766, 2.026, 16.161], [0.334, 5.433, 20.496], [1.522, 2.329, 18.755], [3.597, 3.987, 24.584], [2.154, 7.486, 23.062], [4.745, 5.735, 24.15], [0.351, 2.137, 20.438], [7.157, 7.583, 20.864], [6.878, 5.976, 18.776], [9.993, 5.738, 24.166], [5.995, 5.736, 22.565], [6.037, 0.485, 24.531], [8.329, 7.234, 19.034], [7.864, 0.878, 17.007], [8.845, 7.489, 24.593], [3.698, 3.838, 17.202], [8.848, 0.494, 24.592], [0.917, 10.016, 13.374], [8.846, 3.986, 24.587], [4.744, 9.233, 24.156], [0.614, 1.622, 17.067], [0.744, 9.231, 22.581], [0.542, 3.701, 16.727], [2.865, 3.911, 19.007], [4.647, 0.377, 20.793], [0.788, 3.989, 24.53], [9.766, 7.328, 20.499], [1.861, 3.946, 20.908], [9.787, 3.796, 20.667], [3.272, 9.234, 22.768], [5.041, 10.354, 18.309], [1.871, 7.461, 20.983], [2.998, 7.24, 19.262], [8.524, 2.239, 22.768], [0.788, 0.488, 24.53], [7.41, 7.488, 23.059], [6.648, 4.027, 20.915], [3.596, 7.486, 24.583], [9.996, 9.237, 24.168], [5.864, 5.884, 20.415], [8.523, 9.24, 22.781], [3.269, 5.736, 22.767], [8.404, 9.502, 16.743], [0.751, 2.237, 22.575], [4.09, 5.401, 19.652], [10.098, 0.308, 20.53], [0.743, 5.74, 22.579], [3.275, 2.235, 22.774], [6.038, 3.992, 24.531], [6.106, 2.147, 20.43], [3.597, 0.484, 24.587], [6.05, 9.38, 20.227], [7.176, 2.231, 18.801], [4.018, 2.367, 19.916], [10.16, 8.171, 14.528], [7.411, 0.489, 23.064], [4.716, 7.853, 20.106], [8.522, 5.739, 22.778], [6.036, 7.482, 24.526], [1.172, 8.528, 16.962], [7.408, 3.989, 23.059], [0.358, 9.008, 20.581], [4.744, 2.236, 24.163], [7.176, 0.48, 20.941], [5.998, 2.242, 22.58], [1.644, 5.589, 18.899], [0.787, 7.488, 24.54], [5.998, 9.232, 22.574], [2.159, 3.986, 23.058], [2.16, 0.485, 23.06], [2.421, 0.375, 16.907], [4.259, 0.358, 16.805], [1.39, 8.889, 18.933], [2.271, 8.398, 15.045], [8.864, 0.213, 14.296], [4.466, 3.406, 16.185], [8.172, 1.686, 18.064], [7.283, 8.508, 15.494], [4.932, 4.169, 15.153], [1.181, 8.015, 13.765], [6.323, 8.115, 13.32], [0.899, 6.543, 16.348], [10.308, 0.845, 13.679], [10.169, 1.667, 12.006], [10.265, 5.298, 16.931], [6.524, 7.774, 14.649], [8.917, 5.313, 15.923], [7.425, 9.035, 18.614], [10.415, 10.229, 16.64], [3.559, 1.147, 20.509], [4.703, 9.793, 15.592], [3.026, 7.862, 17.445], [0.512, 1.862, 14.943], [9.531, 1.902, 18.344], [1.064, 6.184, 13.341], [9.587, 5.517, 18.642]]}, "structure_after_r2SCAN": {"cell_angstrom": [10.5, 10.5, 30.0], "elements": "Si O O O O O O Si O Si O O Si O Si Si O O O O O O O Si O Si Si Si O Si O O Si O Si O O O Si Si O O O O O O Si Si O O O O O O Si Si O O O O O Si Si O O O O Si O Si O Si Hf O O Hf O O Hf Hf Hf O O Hf O O Hf O O O O O O Hf Hf O O Hf O O O O O O O O Hf O O Hf O O Hf Hf O O Hf O O O O O O Hf O Hf O O O Hf O O O Hf Hf Hf Hf O O O O O Hf Hf O Mo O O O B B O O Mo O O Mo O Mo B O O O B O O O O O O", "tags": "11101010101011101001100101010110001111101001011000011100110100110100000121111222111222112121221211121112111222122122121122212111121221212121222211111111111111111111111111", "positions_angstrom": [[6.422, 3.883, 11.807], [2.241, 0.057, 11.025], [9.955, 7.956, 17.425], [4.388, 4.452, 6.293], [4.726, 6.501, 10.591], [7.135, 4.186, 6.226], [2.262, 2.348, 12.023], [8.097, 5.47, 6.601], [6.676, 2.406, 12.378], [2.338, 1.19, 6.037], [6.39, 1.25, 10.029], [5.652, 2.505, 7.67], [5.157, 7.871, 9.861], [7.742, 6.422, 10.242], [0.951, 5.548, 11.838], [0.326, 8.301, 8.662], [8.614, 8.203, 11.953], [5.387, 7.601, 8.27], [7.51, 8.94, 7.204], [7.089, 10.4, 12.237], [4.22, 5.807, 13.172], [2.685, 3.723, 8.005], [7.8, 0.941, 7.794], [0.799, 2.658, 11.349], [9.202, 10.196, 5.648], [6.191, 1.074, 11.627], [0.176, 9.542, 5.98], [4.021, 5.455, 11.594], [9.549, 5.746, 5.9], [3.233, 1.317, 11.205], [10.384, 6.457, 11.03], [5.148, 8.707, 6.008], [6.307, 1.23, 8.442], [0.181, 9.492, 7.594], [2.523, 9.007, 10.74], [4.847, 4.058, 11.353], [9.445, 8.284, 9.483], [3.985, 8.937, 10.105], [7.372, 5.122, 9.343], [5.132, 10.328, 6.265], [6.669, 4.944, 13.002], [1.743, 5.409, 6.065], [5.978, 4.854, 8.506], [2.442, 5.37, 11.21], [0.517, 6.892, 7.872], [3.499, 1.913, 9.717], [5.508, 5.367, 14.1], [0.481, 6.482, 6.298], [0.49, 7.967, 5.512], [2.345, 2.781, 5.579], [3.814, 0.568, 5.719], [6.389, 8.55, 10.648], [1.57, 8.474, 9.596], [0.281, 4.085, 11.856], [2.765, 4.144, 6.435], [6.256, 7.944, 6.94], [7.393, 3.989, 10.5], [6.059, 6.545, 15.044], [8.501, 5.274, 8.176], [4.599, 0.898, 11.926], [6.557, 0.323, 5.602], [7.849, 10.387, 6.533], [7.098, 8.796, 12.084], [2.262, 8.13, 12.067], [1.267, 0.123, 5.408], [0.967, 2.547, 9.734], [5.297, 0.058, 7.89], [2.272, 2.344, 8.75], [1.971, 1.234, 7.621], [5.749, 4.013, 7.116], [7.004, 6.656, 6.321], [9.038, 7.293, 10.68], [10.386, 2.19, 24.023], [2.665, 0.783, 20.72], [5.142, 1.946, 16.015], [0.725, 5.407, 20.366], [1.875, 2.304, 18.626], [3.988, 3.939, 24.45], [2.545, 7.437, 22.928], [5.136, 5.687, 24.016], [0.733, 2.099, 20.323], [7.543, 7.528, 20.727], [7.267, 5.919, 18.647], [10.384, 5.689, 24.032], [6.386, 5.688, 22.431], [6.428, 0.437, 24.397], [8.7, 7.193, 18.904], [8.244, 0.765, 16.911], [9.236, 7.44, 24.458], [3.978, 3.709, 17.051], [9.239, 0.446, 24.458], [0.933, 9.913, 13.231], [9.237, 3.938, 24.453], [5.135, 9.184, 24.022], [0.952, 1.597, 16.957], [1.135, 9.182, 22.446], [0.841, 3.653, 16.556], [3.243, 3.868, 18.888], [5.033, 0.319, 20.618], [1.179, 3.941, 24.396], [10.15, 7.296, 20.364], [2.248, 3.905, 20.776], [10.182, 3.773, 20.542], [3.663, 9.186, 22.634], [5.407, 10.271, 18.137], [2.267, 7.407, 20.844], [3.39, 7.2, 19.101], [8.915, 2.19, 22.634], [1.179, 0.439, 24.396], [7.801, 7.439, 22.925], [7.032, 3.976, 20.775], [3.988, 7.437, 24.449], [10.386, 9.188, 24.034], [6.248, 5.833, 20.277], [8.914, 9.191, 22.647], [3.66, 5.688, 22.633], [8.782, 9.413, 16.531], [1.142, 2.188, 22.441], [4.496, 5.348, 19.47], [10.502, 0.259, 20.404], [1.134, 5.692, 22.445], [3.666, 2.186, 22.64], [6.429, 3.944, 24.397], [6.486, 2.098, 20.297], [3.988, 0.435, 24.453], [6.448, 9.325, 20.068], [7.522, 2.166, 18.651], [4.398, 2.332, 19.793], [10.363, 8.219, 14.696], [7.802, 0.44, 22.93], [5.109, 7.8, 19.95], [8.913, 5.69, 22.644], [6.428, 7.434, 24.392], [1.523, 8.493, 16.847], [7.799, 3.94, 22.925], [0.757, 8.959, 20.455], [5.134, 2.187, 24.029], [7.558, 0.431, 20.801], [6.388, 2.194, 22.446], [2.031, 5.549, 18.762], [1.178, 7.44, 24.406], [6.389, 9.183, 22.44], [2.55, 3.937, 22.924], [2.551, 0.436, 22.926], [2.781, 0.388, 16.778], [4.607, 0.285, 16.652], [1.785, 8.826, 18.804], [2.522, 8.403, 14.876], [8.978, 0.122, 14.337], [4.75, 3.295, 16.033], [8.532, 1.603, 17.946], [7.499, 8.391, 15.449], [5.135, 4.074, 14.986], [1.294, 7.987, 13.748], [6.388, 8.093, 13.328], [1.311, 6.492, 16.227], [10.384, 0.768, 13.622], [10.173, 1.63, 11.978], [10.623, 5.28, 16.779], [6.665, 7.716, 14.64], [9.293, 5.36, 15.749], [7.805, 8.972, 18.464], [10.797, 10.202, 16.541], [3.95, 1.105, 20.369], [4.992, 9.716, 15.418], [3.405, 7.847, 17.287], [0.704, 1.774, 14.802], [9.883, 1.854, 18.231], [1.084, 6.161, 13.341], [9.976, 5.486, 18.495]]}, "run_times": ["melt and quench of 2 cells with the learned potential PET-MAD, 64 runs (170 atoms): 2,168 to 5,358 s each on 4 vCPUs (AMD EPYC, Intel Xeon).", "r²SCAN relaxation, 128 runs (170 atoms): 112 to 1,341 s each on 16 vCPUs (AMD EPYC, Intel Xeon).", "HSE06 single point, 4 runs (170 atoms): 652 to 922 s each on 16 vCPUs (AMD EPYC, Intel Xeon)."]}